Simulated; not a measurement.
{"step": "AlH2(dmap)* → AlH(dmap)* + H*", "abbreviations": {"dmap": "1-dimethylamino-2-propoxide, C5H12NO"}, "face": "NiAl(100)", "about": "Part of a network of reactions for the thermal atomic layer deposition of NiAl on itself. The slab was cut from the crystal at rev-vdW-DF2's lattice (a = 2.881 Å), and is 8.6 Å thick, with its lowest 57% of atoms held and Al outermost. In rev-vdW-DF2 its surface energy is 26% above that of the lowest face that was tried, (110), at chemical potentials midway between those of the film's equilibria with its two neighbouring solids. In rev-vdW-DF2's tests of this slab with Cl, CO and an adatom, a finer k-mesh than the energies' moved an energy of adsorption by up to 0.02 eV (1.4%), a wider cell (where the site was the same) by 0.007 eV (0.4%), and more held layers by 0.03 eV (1.9%), where the percentages are of those energies' mean size.", "method": "Plane-wave PAW DFT in our DFT code. rev-vdW-DF2 made the structures and vibrations, from starts that learned potentials proposed, and r²SCAN+rVV10, optB88-vdW and RPBE are single points on those structures. optB88-vdW is close kin to rev-vdW-DF2, so their agreement shows little, and RPBE has no dispersion, so it binds large fragments too weakly. A star marks what is adsorbed. Each fragment is alone in its cell on a clean face, where a film that grows is crowded and rough. Energies are electronic, with no zero-point energy unless they say so. The slab is Al48Ni36, with its lowest 48 atoms held, in a cell of 1.00 nm² by 27.5 Å, with a dipole correction. Its k-mesh is 2×2 shifted for structures and 3×3 shifted for energies, which are extrapolated from a Gaussian smearing of 0.2 eV. Each energy had a search for lower electronic states. rev-vdW-DF2's also tested for a magnet, and the other methods have spin only where it found one. Wavenumbers are with the slab held still, so by the reduced mass the stretch of a bond to one of its atoms is too low, by up to about half where that atom is much the lighter. Reactants and products are each at their lowest found, and apart, from runs that aren't among those timed here. Free molecules and solids were relaxed in rev-vdW-DF2 too, in cells and meshes of their own, and each method has one cutoff for them and the slab. Atoms count as bonded within 1.22 times the sum of their covalent radii plus 0.1 Å, and hollows of different stacking aren't told apart.", "search": "The learned potential PET-MAD began 18 scans and 40 guesses with the bonds half made, and refined the lowest, which it also tried at 24 other places. Another learned potential climbed from 32 copies of the lowest tops. DFT tried 3 of the lowest paths, and a lower one may exist. Moves between sites and conformers are taken to be faster than the step. One calculator jumped between all these structures, which is the likely cause of any warning on its trajectory's energy.", "known_errors": ["Against 15 barriers of small molecules on Ru, Rh, Ir and NiAl, derived from measurements (three are those of functionals that match molecular beams, one of them RPBE), the mean absolute error was 0.41 eV (46% of the mean size) in rev-vdW-DF2, 0.50 (55%) in r²SCAN+rVV10, 0.35 (39%) in optB88-vdW and 0.16 (18%) in RPBE. On average rev-vdW-DF2 put the 7 from the gas 0.56 eV (77%) too low, the 5 splittings on the surface 0.29 eV (31%) too low and the 3 recombinations 0.28 eV (22%) too high. In rev-vdW-DF2, 29 differences between them of over 0.2 eV (0.87 on average) were 58% off, and 86% had the right sign. So rev-vdW-DF2 missed our pass mark (0.2 eV and 25%, with differences under 50% off and 85% right in sign). RPBE met it. Trends between faces are barely tested. No measured case had a halogen, a precursor or a large ligand, or was on Mo or a silicide.", "In all 26 whole reactions that were checked against tabulated enthalpies (of metal halides, carbonyls and RuO₄), all four methods put the way from the gaseous precursor to the film too far uphill, by a mean 1.6 to 1.9 eV a molecule (47% to 57% of the mean size). Their spread doesn't show this error, and how it's shared among the steps is unknown.", "A random 162 steps were searched again on PET-MAD alone, about three times as hard and from another seed. In rev-vdW-DF2 its top was over 0.1 eV lower (about 14% of a typical barrier) in 24, and that much higher in 11. Only 10 of the lower ones were converged saddles that lead to the products, and those were at most 0.5 eV lower.", "As a test of the program alone, VASP made r²SCAN+rVV10 single points on the same structures for 1099 steps of smaller fragments without spin. Its barriers differed from our DFT code's by a mean 0.004 eV (0.6% of their mean size), and by at most 0.03."], "outcome": "The top is a saddle that was converged on DFT's forces, with a negative curvature along its mode. DFT relaxations from its two sides gave the structures before and after it. Those could stop at 0.05 eV/Å, so either may be a shelf and no true minimum.", "top_above_the_reactants_eV": {"rev-vdW-DF2": 0.53, "r²SCAN+rVV10": 0.63, "optB88-vdW": 0.54, "RPBE": 0.53, "range": "0.10 eV, 18% of their mean size (0.10 eV without RPBE)"}, "top_above_the_free_molecule_eV": {"rev-vdW-DF2": -2.73, "r²SCAN+rVV10": -3.04, "optB88-vdW": -2.75, "RPBE": -1.49, "range": "1.55 eV, 62% of their mean size (0.31 eV without RPBE)", "signs": "agree"}, "reaction_energy_eV": {"rev-vdW-DF2": 0.15, "r²SCAN+rVV10": 0.24, "optB88-vdW": 0.14, "RPBE": 0.09, "range": "0.15 eV, 97% of their mean size (0.10 eV without RPBE)", "signs": "agree"}, "rates": {"about": "By transition-state theory, at kT/h over the highest in free energy of the top and the two sides, with no tunnelling, diffusion or count of equivalent paths. Where two fragments meet, a constant is per site, and is to be multiplied by both coverages. The adsorbate's atoms vibrate harmonically on a rigid slab, with imaginary modes and those under 50 cm⁻¹ raised to that, which understates the entropy of what is loosely bound.", "°C": [200, 300, 400], "forward": {"rev-vdW-DF2_zero_point_change_to_the_top_eV": -0.08, "rev-vdW-DF2_prefactor_over_the_top_at_300_°C_per_s": "1.3e+13", "log10_rate_constant_per_s": {"rev-vdW-DF2": [8.2, 9.1, 9.8], "r²SCAN+rVV10": [7.2, 8.3, 9.1], "optB88-vdW": [8.2, 9.1, 9.7], "RPBE": [8.2, 9.2, 9.8], "range": [1.0, 0.9, 0.7], "range_without_RPBE": [1.0, 0.8, 0.7]}}, "backward": {"rev-vdW-DF2_zero_point_change_to_the_top_eV": -0.03, "rev-vdW-DF2_prefactor_over_the_top_at_300_°C_per_s": "4.4e+12", "log10_rate_constant_per_s": {"rev-vdW-DF2": [8.9, 9.6, 10.1], "r²SCAN+rVV10": [8.9, 9.5, 10.0], "optB88-vdW": [8.7, 9.4, 9.9], "RPBE": [8.2, 9.0, 9.6], "range": [0.7, 0.6, 0.5], "range_without_RPBE": [0.2, 0.2, 0.2]}}, "from_the_gas": {"about": "Of an ideal gas that is trapped at every collision, and then either leaves or takes this step, on 15 sites a nm².", "collisions_per_site_and_s_at_10_Pa": [7100.0, 6400.0, 5900.0], "log10_chance_per_collision": {"rev-vdW-DF2": [0.0, 0.0, 0.0], "r²SCAN+rVV10": [0.0, 0.0, 0.0], "optB88-vdW": [0.0, 0.0, 0.0], "RPBE": [0.0, 0.0, 0.0], "range": [0.0, 0.0, 0.0], "range_without_RPBE": [0.0, 0.0, 0.0]}}}, "in_rev-vdW-DF2": {"apart": {"AlH2(dmap)*": "Al to 4 Al and 1 Ni; O to 1 Al; H to 1 Al (×2)", "AlH(dmap)*": "Al to 4 Al and 1 Ni; O to 1 Al; H to 1 Al", "H*": "H to 1 Al"}, "along_the_path": {"before": {"eV_against_the_top_on_the_structures_mesh": -0.53, "parting_Al1–H21_Å": 1.85, "bonded": "Al to 4 Al and 1 Ni; O to 1 Al; H to 1 Al (×2)"}, "top": {"eV_against_the_top_on_the_structures_mesh": 0.0, "parting_Al1–H21_Å": 3.22, "bonded": "Al to 4 Al and 1 Ni; O to 1 Al; H to 2 Al; H to 1 Al"}, "after": {"eV_against_the_top_on_the_structures_mesh": -0.35, "parting_Al1–H21_Å": 4.64, "bonded": "Al to 4 Al and 1 Ni; O to 1 Al; H to 1 Al (×2)"}}, "at_the_top": {"bonds_to_the_slab_Å": {"Al1–Al(s)": [2.51, 2.66, 2.84, 2.88], "Al1–Ni(s)": [2.8], "O8–Al(s)": [1.88], "H21–Al(s)": [1.75, 2.01], "H22–Al(s)": [1.74]}, "own_bonds_Å": {"C2–C6": 1.52, "Al1–O8": 1.88, "C6–O8": 1.44, "C6–C9": 1.53, "Al1–N12": 2.08, "C9–N12": 1.49, "N12–C13": 1.48, "N12–C17": 1.49, "Al1–H22": 1.77}, "bader_charge_e": -1.51, "bader_charges_e": {"Al1": 1.15, "C2": 0.01, "C6": 0.48, "O8": -1.45, "C9": 0.29, "N12": -1.12, "C13": 0.29, "C17": 0.27}, "work_function_eV": {"clean": 4.22, "with_it": 2.42}, "d_band_centre_of_the_bonded_atoms_when_clean_eV": -1.98, "largest_move_of_a_slab_atom_Å": 0.22, "wavenumbers_cm-1": "181i 54 64 78 116 138 153 157 187 235 238 244 267 300 303 352 406 414 480 490 521 593 627 646 815 853 904 922 986 1002 1054 1068 1082 1114 1165 1172 1198 1231 1235 1261 1293 1308 1320 1350 1359 1390 1412 1424 1426 1432 1436 1443 1450 1453 2891 2918 2920 2928 2930 2984 2997 3006 3007 3007 3036 3036", "structure_Å": "Al1 0.00 0.00 1.64; C2 -0.80 3.66 3.40; H3 0.27 3.88 3.34; H4 -1.17 3.92 4.41; H5 -1.33 4.30 2.67; C6 -1.07 2.19 3.12; H7 -2.16 2.00 3.11; O8 -0.55 1.79 1.84; C9 -0.36 1.30 4.14; H10 -0.82 1.38 5.14; H11 0.69 1.63 4.21; N12 -0.35 -0.11 3.68; C13 0.73 -0.89 4.34; H14 0.54 -0.95 5.43; H15 1.70 -0.41 4.15; H16 0.74 -1.90 3.91; C17 -1.66 -0.78 3.91; H18 -1.85 -0.85 5.00; H19 -2.46 -0.21 3.42; H20 -1.63 -1.78 3.47; H21 -3.17 0.45 1.30; H22 1.71 0.45 1.70; Ni(s) -0.14 0.23 -1.15; Al(s) -0.65 2.30 0.03; Al(s) 2.00 0.62 -0.01; Al(s) -2.29 -0.26 -0.03; Al(s) 0.18 -1.99 0.11; Al(s) -4.44 1.37 0.05"}}, "notes": ["No barrier was sought between the gas and its adsorbed state."], "run_times": ["a search for a fragment's poses with the learned potential PET-MAD (106 atoms): 616 s on 16 vCPUs (AMD EPYC).", "a search for a step's saddles with the learned potential PET-MAD (106 atoms): 1,518 s on 16 vCPUs (Intel Xeon).", "rev-vdW-DF2 search for a saddle and its ends in our DFT code, with the learned potential PET-MAD choosing the steps (106 atoms): 714 s on 16 vCPUs (AMD EPYC).", "rev-vdW-DF2 relaxation of a slab in our DFT code (84 atoms): 53 s on 16 vCPUs (Intel Xeon).", "rev-vdW-DF2 single point on a slab in our DFT code, with a search for lower electronic states, 3 runs (84 to 106 atoms): 37 to 402 s each on 16 vCPUs (AMD EPYC, Intel Xeon).", "r²SCAN+rVV10 single point on a slab in our DFT code, with a search for lower electronic states, 2 runs (84 to 106 atoms): 130 to 219 s each on 16 vCPUs (AMD EPYC, Intel Xeon).", "optB88-vdW single point on a slab in our DFT code, with a search for lower electronic states, 2 runs (84 to 106 atoms): 65 to 73 s each on 16 vCPUs (AMD EPYC, Intel Xeon).", "RPBE single point on a slab in our DFT code, with a search for lower electronic states, 2 runs (84 to 106 atoms): 44 to 67 s each on 16 vCPUs (Intel Xeon).", "searches for saddles and their ends with a learned potential, and not DFT (106 atoms): 6 s on one shared H100.", "rev-vdW-DF2 force constants of an adsorbate by finite differences in our DFT code, 4 runs (106 atoms): 516 to 1,905 s each on 16 vCPUs (AMD EPYC, Intel Xeon)."]}